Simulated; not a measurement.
{"formula": "Fe4CoRhSi2", "space_group": "P-4m2", "property": "Bader charges", "method": {"name": "r²SCAN, with Bader's analysis of the density", "program": "our DFT code", "known_error": "In our tests on over 100 crystals, our DFT code's and VASP's mean charges of an element differed by 0.01 e in the median, and by about 0.3 e at most, in perchlorates, where our DFT code's match a calculation with all the electrons."}, "notes": ["Sites are numbered by element in the order of the structure's list, and are given only where an element's atoms differ by 0.05 e or more.", "A Bader charge is not an oxidation state: in a salt it's usually smaller, and in an alloy it also counts how the atoms share the space.", "Our own script averages the atoms' charges, and gives any maximum of the density on a bond between two like atoms of a non-metal or metalloid to those atoms.", "Electrons between the atoms, as in an electride, count as an atom's unless the density has a maximum there.", "The remaining notes are on the crystal's structure and ground state.", "r²SCAN puts the magnetic metals Cr, Fe and Co too low in energy beside many of their compounds, so one that has been made can seem unstable, most of all where that element is among its competing phases.", "r²SCAN can give a metal moments that are too large, or that the real one lacks, and can choose the wrong order."], "structure": {"cell": {"a": 3.996, "c": 5.708}, "sites": [["Fe", "1a", 0, 0, 0], ["Fe", "1c", 0.5, 0.5, 0.5], ["Fe", "2g", 0, 0.5, 0.2356], ["Co", "1b", 0.5, 0.5, 0], ["Rh", "1d", 0, 0, 0.5], ["Si", "2g", 0, 0.5, 0.7565]], "relaxed_in": "r²SCAN", "starting_structure": "a calculated one from the Open Quantum Materials Database"}, "values": {"mean_charges_e": {"Fe": 0.21, "Co": -0.3, "Rh": -0.95, "Si": 0.2}, "charges_of_unlike_sites_e": {"Fe1": -0.09, "Fe2": 0.02, "Fe3": 0.46}, "mean_basin_volumes_Å3": {"Fe": 10.3, "Co": 11.2, "Rh": 15.5, "Si": 11.6}}, "ground_state": {"method": "r²SCAN", "program": "our DFT code", "energy_above_hull_meV_per_atom": 38, "magnetic_order": "ferromagnetic"}, "run_times": {"this_property": ["Our DFT code, r²SCAN single point with Bader charges (8 atoms, 972 k-points, spin-polarised): 2.0 min on 4 vCPUs (AMD EPYC)."]}}